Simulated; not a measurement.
{"material": "amorphous Sn₄₄Al₃₀Si₁₄In₁₂ oxide", "nominal_atomic_percent": {"Al": 10.75, "In": 4.3, "O": 64.16, "Si": 5.02, "Sn": 15.77}, "how_its_cells_were_made": "The learned potential PET-MAD-S 1.6 cooled 6 melts of about 100 atoms (starting temperature 3400 to 3700 K) at 75 to 82 K/ps, with its pressure corrected to DFT's, to 45% of their starting temperature, and then to 300 K in a few ps. VASP, in r²SCAN+rVV10 without spin, then relaxed each glass's atoms and volume at 0 K. Springs kept the hot anions from pairing. So fast a quench leaves more disorder than a real glass has, and the composition may really crystallise or unmix.", "cell": "Number 4 of 6. One cell's values scatter about the glass's.", "atoms_in_the_cell": {"Al": 10, "In": 4, "O": 63, "Si": 5, "Sn": 16}, "structure": {"method": "A learned potential's quench, last relaxed in r²SCAN+rVV10 by our DFT code.", "cubic_cell_side_angstrom": 10.657, "positions_angstrom": {"Al": [[5.05, 3.79, 0.1], [3.67, 7.55, 7.85], [2.92, 10.45, 3.81], [0.65, 1.54, 10.04], [0.05, 1.74, 6.85], [4.88, 5.19, 4.84], [2.03, 5.22, 3.33], [8.39, 2.93, 8.96], [5.88, 9.49, 4.23], [7.73, 5.39, 6.32]], "In": [[9.96, 7.05, 4.28], [2.9, 10.05, 9.98], [8.86, 10.36, 4.9], [9.51, 6.51, 0.97]], "O": [[8.83, 2.57, 1.76], [9.27, 9.29, 0.46], [4.07, 3.17, 1.34], [10.31, 8.83, 5.23], [6.85, 0.17, 3.51], [3.74, 5.82, 7.57], [0.37, 6.66, 10.18], [5.25, 5.49, 10.26], [6.73, 3.45, 0.37], [0.79, 5.74, 4.52], [2.26, 8.55, 1.39], [2.48, 9.9, 5.4], [7.44, 6.45, 1.64], [3.65, 1.41, 3.62], [7.67, 9.72, 8.45], [4.75, 8.6, 6.84], [3.62, 1.83, 6.96], [10.42, 8.46, 8.26], [3.19, 5.62, 4.71], [6.5, 2.85, 2.91], [8.28, 6.94, 7.04], [9.39, 1.63, 5.15], [10.23, 0.05, 7.22], [7.46, 4.5, 8.02], [4.63, 3.44, 4.95], [4.74, 10.48, 8.8], [0.6, 2.53, 0.9], [6.99, 0.93, 0.95], [2.54, 1.6, 10.29], [1.21, 1.55, 5.56], [2.11, 7.62, 6.85], [4.71, 7.55, 1.19], [5.97, 5.61, 6.2], [2.41, 5.8, 1.79], [5.85, 7.23, 8.65], [2.25, 4.54, 9.7], [1.69, 0.26, 2.54], [6.75, 8.41, 3.03], [5.05, 0.09, 5.25], [8.3, 6.81, 9.91], [5.59, 5.99, 3.5], [7.18, 9.15, 5.51], [2.31, 10.03, 7.98], [2.16, 3.86, 6.7], [0.96, 2.13, 8.38], [4.17, 9.21, 3.3], [8.02, 6.49, 4.33], [6.92, 2.0, 5.9], [9.4, 3.86, 10.14], [9.43, 10.25, 2.85], [3.1, 7.8, 9.51], [9.2, 2.67, 7.35], [6.66, 9.18, 0.23], [10.66, 5.61, 7.16], [0.79, 10.36, 10.42], [8.42, 4.16, 5.35], [7.02, 1.84, 8.86], [2.01, 3.43, 3.38], [10.22, 4.82, 1.86], [10.41, 7.74, 2.38], [9.52, 1.28, 9.72], [4.19, 10.22, 0.92], [4.7, 3.38, 9.01]], "Si": [[3.88, 8.82, 1.69], [6.93, 6.76, 3.16], [8.38, 2.66, 5.89], [7.24, 2.5, 1.54], [9.91, 3.51, 1.0]], "Sn": [[7.75, 9.9, 1.81], [5.72, 1.82, 4.34], [9.76, 6.59, 8.55], [0.96, 9.29, 6.68], [2.31, 6.29, 10.6], [2.77, 3.0, 8.54], [1.83, 5.74, 6.31], [5.53, 5.09, 8.21], [2.5, 2.16, 1.79], [2.74, 2.66, 5.17], [3.93, 10.53, 6.89], [6.81, 8.33, 7.26], [6.32, 7.16, 0.02], [9.6, 10.03, 9.17], [0.38, 9.53, 1.67], [6.42, 0.24, 9.7]]}}, "density": {"method": "The volume that VASP's r²SCAN+rVV10 gave after the learned potential's quench.", "known_error": "It was 4% from the measured density (root mean square) in 45 oxide glasses and dense films.", "g_per_cm3": 5.18}, "thermal_conductivity": {"method": "Calculated by the harmonic theory of Allen and Feldman, in r²SCAN+rVV10 without spin, by our plane-wave PAW DFT code. That relaxed the cell's atoms again at its volume, to 0.003 eV/Å, and found its force constants by perturbation theory, at 500 eV and Γ. They were interpolated to 4×4×4 wavevectors, with the long-ranged forces of the Born charges. A mode's diffusivity sums its couplings to the others by the heat flux, and we gave that sum's delta function a Gaussian's standard deviation of 1.3 meV, which is four spacings of the lower half of the modes. The modes have Bose–Einstein statistics, and the structure is frozen at every temperature. Anharmonicity, the long free paths of sound waves, any electrons' heat and a film's interfaces are left out.", "known_error": "It usually reads low, and it failed its check on films. For about 55 bulk oxide glasses at room temperature, it gave a median 0.8 of the measured value, and 0.65 to 1.1 for eight in ten. About a quarter of those were measured as diffusivities, which we multiplied by our own heat capacities. For 19 oxide and nitride films the median was 0.8 too, but that range was 0.5 to 1.6, and it predicted the changes between one laboratory's films no better than assuming none. In–Zn and In–Ga–Zn oxides read 0.45 to 0.75, and no oxide of Hf or Zr could be checked. Other temperatures are nearly unchecked, and the cold values can be much lower still, as Si₃N₄'s was at 100 K.", "at_300_k_w_per_m_k": 0.77, "along_x_y_and_z_at_300_k_w_per_m_k": [0.825, 0.715, 0.771], "by_temperature_w_per_m_k": {"100 K": 0.416, "150 K": 0.557, "200 K": 0.654, "250 K": 0.722, "300 K": 0.77, "400 K": 0.832, "500 K": 0.866, "600 K": 0.887}}, "dielectric_response": {"method": "Perturbation theory in r²SCAN+rVV10 by our DFT code, on a shifted 2×2×2 mesh, with the ions' part from the harmonic modes at Γ. One soft mode can dominate that part in a cell.", "known_error": "These weren't themselves checked against measurements. In 356 oxide cells both constants were a median 2% above those of a method in VASP, whose static constant erred by about 25% against measured oxides. That one was 1.6 to 1.8 times too high for five of nine films with much La or Zr, and only 0.4 to 0.6 of the four highest measured constants, those of Nb₂O₅, SrTa₂O₆, LaLuO₃ and a bismuth borate.", "electronic_dielectric_constant": 3.57, "static_dielectric_constant": 15.5, "mean_born_charges_e": {"Al": 2.92, "In": 3.21, "O": -1.94, "Si": 3.27, "Sn": 4.01}}, "run_times": ["r²SCAN+rVV10 relaxation, perturbation theory with a field and Allen–Feldman sums in our DFT code (98 atoms): 594 s on 16 vCPUs (AMD EPYC)."]}